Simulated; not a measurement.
{"series": "Exchange of hydroxide, oxide or water for C₂H₅NO₂, to give B(III) with n × glycinate, at a net charge of 0", "what_changes": "the number of ligands, n", "about": "These values are gathered from the members' own records, and the series may have further members that aren't given here. A pair of members is compared in the methods that have both. The methods disagree on it if two put it in opposite orders, each by more than any stated margin, and it's otherwise too close to tell if one is within that margin. Signs are counted likewise. A percentage is null where the mean size is within the margin. Agreement between methods doesn't show that they're right.", "quantities": [{"quantity": "log₁₀ K of exchange, with 12 outer waters", "methods_and_checks": ["Single points in def2-TZVPD and SMD water, with any CCSD(T) in a local approximation (DLPNO) and near its basis limit, on B3LYP-D4's structures and vibrations of the lowest forms that a learned potential proposed, at 25 °C. Any CCSD(T) has ωB97M-V's outer waters. All methods share their arrangements, which scatter by about 6 kJ/mol a solute, so small differences between members may be chance. We found too few measured constants of this sort to check it. As a rough guide, this is the check of our binding constants. Against 553 binding constants that were measured, or follow from measured constants, ωB97M-V's values with 12 outer waters were 2.5 powers of ten off on average (50% of their mean size), with a mean error of +1.8."], "members": [{"member": "n = 1", "note": "[B(OH)₃] + C₂H₅NO₂ ⇌ [B(C₂H₄NO₂)(OH)₂] + H₂O.", "ωB97M-V": -2.7, "PBE0-D3(BJ)": -3.4, "r²SCAN-D4": -4.6, "CCSD(T)": -2.4}, {"member": "n = 2", "note": "[B(C₂H₄NO₂)(OH)₂] + C₂H₅NO₂ ⇌ [B(C₂H₄NO₂)(C₂H₅NO₂)(OH)₂].", "ωB97M-V": -1.8, "PBE0-D3(BJ)": -3.1, "r²SCAN-D4": -2.1, "CCSD(T)": -2.2}], "agreement": {"margin": 0.5, "all methods": {"on_each_member's_sign": {"agree": 2, "disagree": 0}, "on_each_pair's_order": {"agree": 0, "disagree": 0, "too_close_to_tell": 1}}, "PBE0-D3(BJ) against ωB97M-V": {"on_each_member's_sign": {"agree": 2, "disagree": 0}, "on_each_pair's_order": {"agree": 0, "disagree": 0, "too_close_to_tell": 1}, "mean_difference": -1.0, "mean_absolute_difference_as_percent_of_the_mean_size": 44.4, "mean_absolute_difference_in_changes_between_members_as_percent_of_their_mean_size": 66.7}, "r²SCAN-D4 against ωB97M-V": {"on_each_member's_sign": {"agree": 2, "disagree": 0}, "on_each_pair's_order": {"agree": 1, "disagree": 0}, "mean_difference": -1.1, "mean_absolute_difference_as_percent_of_the_mean_size": 48.9, "mean_absolute_difference_in_changes_between_members_as_percent_of_their_mean_size": 177.8}, "CCSD(T) against ωB97M-V": {"on_each_member's_sign": {"agree": 2, "disagree": 0}, "on_each_pair's_order": {"agree": 0, "disagree": 0, "too_close_to_tell": 1}, "mean_difference": -0.05, "mean_absolute_difference_as_percent_of_the_mean_size": 15.6, "mean_absolute_difference_in_changes_between_members_as_percent_of_their_mean_size": 77.8}}}, {"quantity": "log₁₀ K of exchange, with no outer waters", "methods_and_checks": ["Single points in def2-TZVPD and SMD water, with any CCSD(T) in a local approximation (DLPNO) and near its basis limit, on B3LYP-D4's structures and vibrations of the lowest forms that a learned potential proposed, at 25 °C. Each species' form was chosen by ωB97M-V, allowing for outer waters, and so needn't be its lowest without them, or in another method. We found too few measured constants of this sort to check it. As a rough guide, this is the check of our binding constants. Against 553 binding constants that were measured, or follow from measured constants, ωB97M-V's values with no outer waters were 9.3 powers of ten off on average (185% of their mean size), with a mean error of +9.3."]}, {"quantity": "the product's shortest bond from the centre to that ligand, in Å", "methods_and_checks": ["B3LYP-D4 in C-PCM water, with no outer waters. Each species' form was chosen by ωB97M-V, allowing for outer waters, and so needn't be its lowest without them, or in another method."], "members": [{"member": "n = 1", "note": "In [B(C₂H₄NO₂)(OH)₂].", "B3LYP-D4": 1.524}, {"member": "n = 2", "note": "In [B(C₂H₄NO₂)(C₂H₅NO₂)(OH)₂].", "B3LYP-D4": 1.542}]}]}